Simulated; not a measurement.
{"formula": "LaMg2Ge2", "space_group": "P4/mmm", "property": "optical response and colour of a metal", "method": {"name": "r²SCAN", "program": "dft", "known_error": "In our tests on 21 metals, its reflectance near 633 nm missed the measured one by 4 percentage points in the median, but by 19 to 28 in copper, TiN and AuAl₂, and in an earlier test by 38 in VN."}, "notes": ["The spectrum is that of independent particles, without local fields or spin–orbit coupling. The free electrons' damping isn't calculated, but taken as 0.1 eV. The transitions between bands are smeared by 0.1 eV, and their lifetimes, which would smooth peaks and dips, are left out.", "A reflectance is a flat surface's at normal incidence, and the colour is that of its mirror reflection in daylight. They and ε are means over polarisations. The film is free-standing and has that mean ε, and the sunlight is AM1.5G. The sphere is far smaller than the wavelength, and a value for a range is a mean over photon energy.", "r²SCAN misplaces the f levels of La, so the transitions from or to them are unreliable.", "The lowest plasmon is taken as the first energy at which ε₁ rises through zero with an ε₂ under 2, or under 5 if that zero is sharp. The strongest peak of energy loss can lie far higher. Over 8 eV ε₁ often grazes zero, so the plasmon can be many eV wide, and another zero could have counted. Its energy hasn't been tested against measurement."], "values": {"unscreened_plasma_energy_of_free_electrons_eV": 3.93, "least_unscreened_plasma_energy_over_polarisations_eV": 3.27, "polarisation_of_plasmon_and_onset": "across c", "lowest_plasmon_eV": 13.78, "interband_onset_eV": null, "reflectance_percent": {"450 nm": 53, "550 nm": 54, "633 nm": 52, "650 nm": 51}, "permittivity_at_633_nm": {"ε1": 3.0, "ε2": 25}, "interband_ε2": {"0.5 eV": 32, "0.75 eV": 23, "1 eV": 16, "1.25 eV": 16, "1.5 eV": 17, "2 eV": 24, "3 eV": 13, "5 eV": 8.0}, "colour_CIELAB": {"L*": 78, "a*": -1, "b*": 1, "C*": 1}, "sunlight_absorbed_by_an_opaque_piece_percent": 47, "daylight_through_a_10_nm_film_percent": 21, "width_of_hyperbolic_range_eV": 0.0, "absorption_of_a_small_sphere_in_water_um2_per_um3": {"400 to 700 nm": 14, "700 to 1350 nm": 6.5}, "mean_interband_ε2_from_800_to_2500_nm": 20}, "structure": {"cell": {"a": 4.35, "c": 5.933}, "sites": [["La", "1a", 0, 0, 0], ["Mg", "2e", 0, 0.5, 0.5], ["Ge", "2h", 0.5, 0.5, 0.2052]], "relaxed_in": "r²SCAN", "starting_structure": "a calculated one, made by putting other elements into a structure from the Materials Project or the Crystallography Open Database and relaxing it with the learned potential PET-OMat"}, "ground_state": {"method": "r²SCAN", "program": "dft", "energy_above_hull_meV_per_atom": 16, "magnetic_order": "none"}, "notes_on_the_results": {"notes": ["The free electrons' plasma energy is 3.93 eV (4.2 across c and 3.3 along c). The plasmon is given for light polarised across c, where the crystal conducts best. That polarisation's ε₁ first rises through zero at 1.15 eV, but with an ε₂ of 17 that is too damped to count as a plasmon. The lowest zero that is sharp, or has little loss, is the plasmon at 13.78 eV.", "Up to 8 eV, the mean ε₂ of the transitions between bands has a local peak of 26 at 1.8 eV. For light polarised across c, the ε₂ of the transitions between bands is already over 1 at 0.3 eV, the lowest energy that is looked at, so no onset is given. A clear window, in which it stays under 1 just above the plasmon, is looked for only where the plasmon lies under 5 eV.", "At 633 nm, by axis, ε is 5.8 + 15i across c and −2.7 + 44i along c. Depending on the polarisation, it reflects 45% across c and 66% along c, a contrast of 22 points by the unrounded values.", "The absorption of a small sphere of it in water has no strong, clear peak between 0.5 and 5 eV, but rises to 64 μm² per μm³ by 5 eV. The sphere's plasmon needs ε₁ near −3.5 and a small ε₂.", "From 3.22 eV to 3.95 eV, ε₁ is negative for one polarisation and positive for another, and that is the widest of several such stretches. But to count as hyperbolic it has to be larger in size than ε₂ in both, and no such range is 0.05 eV wide. Within that stretch it comes nearest at 3.68 eV, where ε is 1.8 + 11i across c and −5.6 + 13i along c."]}, "run_times": {"this_property": ["r²SCAN single point with independent-particle optics (5 atoms, 490 k-points, 245-point k-mesh for the optics, 76 bands, k·p interpolation between the k-points): 35 s on 4 vCPUs (Intel Xeon)."]}}